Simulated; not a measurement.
{"formula": "InGaO3", "space_group": "P6_3/mmc", "property": "barrier to an ion's migration", "of": {"ion": "In", "charge": 3, "mechanism": "vacancy", "path": "the easiest"}, "method": {"name": "HSE06 in a supercell, on paths from nudged elastic bands in the learned potential PET-MAD", "program": "The DFT code, with UPET 0.3.1 and ASE 3.30 for the paths", "known_error": "In our tests on 21 barriers of charged defects in insulators, nearly all of them vacancies, HSE06 missed the measured one by 0.16 eV on average and was too low in 17, where r²SCAN missed by 0.13 eV; none of those had a charge of over 2, for which supercells err more."}, "notes": ["The barrier is the least energy, above the lowest form of one isolated vacancy, at which the hops that were found join into an endless path. The energy to make the vacancy, its binding to other defects, and zero-point motion are left out.", "The potential's own values and the size corrections come from structures that the learned potential PET-MAD relaxed and DFT didn't. The potential was trained on r²SCAN, and has no notion of charge.", "Each energy has its own size correction, for the strain between the defect and its periodic copies, which the potential finds in a cell of 270 atoms. By a sum over point charges, the charge's interaction with its copies makes the barrier too high by about 2.1 eV divided by the static permittivity, which wasn't calculated.", "HSE06 samples the supercell's whole zone with one special k-point.", "Fixed settings of the search for hops, unless a run says otherwise: BFGS relaxes the defect's forms to 0.015 eV/Å or for 150 steps, whichever comes first. A band starts with 5 to 9 images between its ends, and has springs of 1 eV/Å² and the improved tangent. FIRE moves it to 0.3 eV/Å or for 25 steps, and then, with its top image climbing and looser limits for the others, to 0.04 eV/Å or for 80 steps. A band that passes a resting place is split there. A top image that hasn't settled is then moved on its own, by BFGS. A hop is given up if its ends relax to other places, if over 0.12 eV/Å is left on its top image, or if an atom jumps over 2.2 Å between images. In a larger cell BFGS relaxes each form and saddle to 0.01 eV/Å or for 110 steps, with a saddle kept from moving along its band. Any band still running 120 minutes into the search is stopped, and so is any relaxation at 180 minutes.", "Fixed settings of DFT's correction of a hop: it takes up to 10 quasi-Newton steps, which start from the potential's force constants and move no atom over 0.2 Å. They end once the next is predicted to change the energy by under 0.02 eV, or 0.06 after the last that is allowed, and that change is added. A saddle whose first forces reach 0.15 eV/Å (rms) is also tested by a step off it, if any step is left. HSE06 takes its own such steps after the semilocal functional's, from that one's geometry and force constants wherever it has settled the cell.", "The remaining notes are on the crystal's structure and ground state.", "The gap of an oxide of Zn, Cd, In or tetravalent Sn in r²SCAN is often half the real one."], "caution": "Some of these results are doubtful; see the notes after them.", "values": {"barrier_eV": 2.37, "path_crosses_the_crystal": "in the ab plane", "hops_calculated_in_DFT": [{"between": "two In sites", "length_Å": 3.32, "direction": "along a", "saddle_above_the_lowest_form_eV": 2.37}], "neighbours_of_the_moving_ion": {"at_the_limiting_saddle": "4 O at 1.93 to 2.24 Å and 1 In at 2.84 Å", "nearest_other_atom_there": "O at 3.08 Å", "nearest_O_there_had_they_not_moved": "1.46 to 2.37 Å", "nearest_O_when_it_is_on_its_lattice_site": "6 at 2.19 Å"}, "size_correction_in_the_barrier_eV": -0.07, "by_the_learned_potential_alone": {"barrier_eV": 2.34, "energies_along_the_limiting_hop_without_size_correction_eV": [0.0, 0.58, 1.86, 2.4, 1.87, 0.54, 0.0], "limiting_hop_bows_by_Å": 0.4}}, "structure": {"cell": {"a": 3.321, "c": 12.046}, "sites": [["In", "2a", 0, 0, 0], ["Ga", "2c", "1/3", "2/3", 0.25], ["O", "2b", 0, 0, 0.25], ["O", "4f", "1/3", "2/3", 0.0875]], "relaxed_in": "r²SCAN", "starting_structure": "a measured one from the Crystallography Open Database"}, "ground_state": {"method": "r²SCAN", "program": "dft", "energy_above_hull_meV_per_atom": 0, "magnetic_order": "none"}, "notes_on_the_results": {"notes": ["The supercell has 90 atoms and repeats every 10.0 Å, with the crystal's lattice held. The vacancy is made by removing In³⁺, against a uniform background charge, so no polaron goes with it. A real vacancy may take a lower charge than that. The lattice is r²SCAN's, and HSE06's own could give another barrier. The potential has no notion of charge, so its own energies may be those of another charge.", "For comparison, r²SCAN by the DFT code puts the limiting saddle 2.39 eV above the same form of the vacancy, with the same correction for the cell's size, where HSE06 has 2.37.", "On the vacancy as r²SCAN had relaxed it, HSE06 found forces of 0.07 eV/Å (rms), so small that the gain from relaxing was only estimated. On the saddle as r²SCAN had relaxed it, HSE06 found forces of 0.08 eV/Å (rms), and took 1 step, which moved atoms by up to 0.08 Å.", "In the supercell the potential has 2.40 eV for the saddle that limits its own easiest path, and on the same structures, with no atom moved, a second potential, PET-OMat, has 2.28 eV.", "The search follows a limited number of forms and hops, and can miss a lower path. Of 2 candidate hops, 1 was followed to a saddle."]}, "run_times": {"this_property": ["HSE06 single point, 4 runs: from 11 s (10 atoms, 72 k-points) to 3.0 min (89 atoms, 1 k-point, charged cell) on 16 vCPUs (AMD EPYC), summing to 8.7 min.", "r²SCAN single point, 8 runs: from 3 s (10 atoms, 72 k-points) to 50 s (89 atoms, 1 k-point, charged cell) on 4 vCPUs (AMD EPYC), summing to 5.2 min.", "The learned potential PET-MAD, relaxations and nudged elastic bands for a vacancy's hops (89 atoms, at least 1 path, minima and saddles relaxed again with 269 atoms): 2.1 min on 16 vCPUs (Intel Xeon).", "The learned potential PET-MAD, finite-difference Hessian to precondition DFT's steps, 2 runs (89 atoms): 85 to 87 s each on 4 vCPUs (AMD EPYC).", "Together these used 3.4 vCPU-hours."]}}